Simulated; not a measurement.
{"material": "amorphous Ge₃₀Te₅₇Se₁₃", "nominal_atomic_percent": {"Ge": 30.0, "Se": 13.0, "Te": 57.0}, "how_its_cells_were_made": "A learned potential (a NEP) cooled 6 melts of about 100 atoms (starting temperature 1200 K) at 0.7 K/ps, under 0.3 GPa, and another, PET-MAD, annealed them. VASP, in r²SCAN+rVV10 without spin, then relaxed each glass's atoms and volume at 0 K. The melts were cooled under a load, which was chosen to bring six trial glasses near their measured densities. So fast a quench leaves more disorder than a real glass has, and the composition may really crystallise or unmix.", "cell": "Number 2 of 6. One cell's values scatter about the glass's.", "atoms_in_the_cell": {"Ge": 30, "Se": 13, "Te": 57}, "structure": {"method": "A learned potential's quench, last relaxed in r²SCAN+rVV10 by our DFT code.", "cubic_cell_side_angstrom": 14.839, "positions_angstrom": {"Ge": [[8.85, 12.58, 4.86], [11.07, 1.78, 0.86], [1.89, 8.7, 4.07], [5.18, 4.57, 14.09], [7.94, 7.65, 1.8], [2.24, 5.69, 1.78], [8.52, 14.37, 0.52], [0.93, 12.47, 5.82], [13.58, 10.34, 12.28], [10.43, 5.71, 1.83], [13.31, 0.14, 4.48], [7.82, 3.47, 7.38], [9.13, 6.45, 5.32], [11.2, 12.91, 7.14], [1.14, 12.98, 11.48], [6.49, 9.96, 3.41], [13.09, 14.04, 11.58], [4.06, 3.87, 7.44], [7.82, 5.02, 11.25], [12.44, 13.66, 2.48], [3.7, 10.77, 6.59], [0.54, 4.02, 8.41], [10.99, 7.8, 11.87], [11.49, 4.62, 9.41], [14.01, 6.84, 10.36], [4.97, 12.88, 0.87], [1.67, 0.95, 8.85], [9.03, 10.06, 8.38], [2.87, 4.2, 10.9], [4.27, 12.79, 9.31]], "Se": [[14.26, 12.91, 9.8], [3.29, 13.91, 11.21], [0.89, 2.34, 6.83], [2.47, 5.49, 8.23], [13.12, 0.56, 0.96], [9.84, 4.24, 6.43], [8.77, 9.19, 3.45], [1.43, 4.64, 3.79], [1.11, 10.68, 12.13], [12.63, 5.31, 11.57], [0.17, 14.63, 12.88], [9.9, 0.76, 13.87], [9.78, 7.49, 0.26]], "Te": [[11.57, 6.55, 4.01], [4.05, 10.16, 9.61], [1.56, 13.4, 1.42], [8.12, 2.72, 9.93], [13.51, 8.43, 14.06], [6.86, 13.35, 9.58], [12.01, 12.24, 13.19], [5.42, 6.05, 10.61], [3.86, 0.3, 1.59], [7.19, 1.34, 1.83], [12.15, 2.09, 8.57], [6.87, 0.2, 11.78], [4.36, 2.76, 5.09], [7.68, 3.96, 13.66], [14.56, 8.86, 5.48], [9.67, 1.99, 3.07], [10.46, 11.97, 9.52], [7.6, 9.04, 10.46], [1.44, 7.09, 11.36], [12.0, 9.73, 1.12], [1.05, 0.01, 4.22], [12.64, 9.14, 10.07], [11.23, 11.24, 5.15], [6.18, 5.47, 7.46], [7.3, 11.33, 6.91], [13.45, 5.81, 7.89], [1.78, 2.39, 0.1], [6.93, 12.93, 13.81], [10.57, 8.27, 7.18], [12.6, 2.69, 4.44], [14.17, 3.82, 2.4], [11.21, 0.85, 10.81], [14.0, 11.52, 2.18], [3.08, 11.59, 14.51], [5.66, 8.79, 1.22], [0.42, 2.85, 10.74], [2.88, 11.12, 4.06], [5.0, 10.19, 12.22], [13.49, 14.24, 7.01], [9.97, 12.78, 2.04], [9.48, 6.64, 9.66], [5.64, 8.8, 5.72], [6.6, 1.47, 6.12], [8.01, 5.12, 2.65], [6.41, 12.57, 3.17], [3.85, 2.47, 13.09], [1.33, 9.7, 7.6], [1.5, 8.18, 1.58], [4.73, 4.76, 1.8], [4.19, 2.12, 9.35], [3.69, 6.98, 4.85], [3.17, 13.74, 7.05], [0.9, 4.97, 14.48], [11.67, 4.18, 0.05], [9.65, 14.78, 6.21], [4.75, 6.97, 13.17], [9.42, 10.2, 12.19]]}}, "density": {"method": "The volume that VASP's r²SCAN+rVV10 gave after the learned potential's quench.", "known_error": "It was about 4% under the measured density in 32 chalcogenide glasses and films.", "g_per_cm3": 5.33}, "thermal_conductivity": {"method": "Calculated by the harmonic theory of Allen and Feldman, in r²SCAN+rVV10 without spin, by our plane-wave PAW DFT code. That relaxed the cell's atoms again at its volume, to 0.003 eV/Å, and found its force constants by perturbation theory, at 300 eV and Γ. They were interpolated to 4×4×4 wavevectors. The long-ranged forces of the Born charges are left out in this cell, where the filled and empty levels at that k-point, which may be a defect's, lie within 0.5 eV, and the levels there are smeared by 0.05 eV. A mode's diffusivity sums its couplings to the others by the heat flux, and we gave that sum's delta function a Gaussian's standard deviation of 0.3 meV, which is four spacings of the lower half of the modes. The modes have Bose–Einstein statistics, and the structure is frozen at every temperature. Anharmonicity, the long free paths of sound waves, any electrons' heat and a film's interfaces are left out.", "known_error": "It usually reads low, and it failed its check on changes. For about 35 chalcogenide glasses and films at room temperature, it gave a median of about 0.75 of the measured value, and 0.6 to 1.15 for eight in ten. Most bulk selenides read about 0.7, as did Ge₂Sb₂Te₅, the best-measured film, while one laboratory's films and two Te-rich glasses mostly read high. It followed the changes among bulk Ge–Ga–Se glasses, but among like tellurides it did worse than assuming none. Other temperatures are unchecked, and many such glasses soften or crystallise below 600 K.", "at_300_k_w_per_m_k": 0.14, "along_x_y_and_z_at_300_k_w_per_m_k": [0.145, 0.147, 0.127], "by_temperature_w_per_m_k": {"100 K": 0.132, "150 K": 0.137, "200 K": 0.139, "250 K": 0.139, "300 K": 0.14, "400 K": 0.14, "500 K": 0.141, "600 K": 0.141}}, "run_times": ["r²SCAN+rVV10 relaxation, perturbation theory and Allen–Feldman sums in our DFT code (100 atoms): 2,643 s on 16 vCPUs (AMD EPYC)."]}